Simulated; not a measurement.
{"fragment": "Nb(CH2)(CH3)2Cl2", "formula": "NbC3H8Cl2", "face": "NbSi₂(10-12)", "about": "Part of a network of reactions for the thermal atomic layer deposition of NbSi2 on itself. The slab was cut from the crystal at rev-vdW-DF2's lattice (a = 4.810, c = 6.607 Å), and is 7.6 Å thick, with its lowest 52% of atoms held and Si outermost. In rev-vdW-DF2 it had the lowest surface energy, by only 1 to 3%, of 24 endings of 6 low-index faces that aren't polar, each in its smallest cell, at chemical potentials midway between those of the film's equilibria with its two neighbouring solids. In rev-vdW-DF2's tests of this slab with Cl, CO and an adatom, a finer k-mesh than the energies' moved an energy of adsorption by up to 0.006 eV (0.5%), a wider cell (where the site was the same) by 0.01 eV (1.0%), and more held layers by 0.03 eV (2.5%), where the percentages are of those energies' mean size.", "method": "Plane-wave PAW DFT. rev-vdW-DF2 made the structures and vibrations, from starts that learned potentials proposed, and r²SCAN+rVV10, optB88-vdW and RPBE are single points on those structures. optB88-vdW is close kin to rev-vdW-DF2, so their agreement shows little, and RPBE has no dispersion, so it binds large fragments too weakly. A star marks what is adsorbed. Each fragment is alone in its cell on a clean face, where a film that grows is crowded and rough. Energies are electronic, with no zero-point energy unless they say so. The slab is Nb27Si60, with its lowest 45 atoms held, in a cell of 1.53 nm² by 25 Å, with a dipole correction. Its k-mesh is 2×2 shifted for structures and 3×3 shifted for energies, which are extrapolated from a Gaussian smearing of 0.2 eV. Each energy had a search for lower electronic states. rev-vdW-DF2's also tested for a magnet, and the other methods have spin only where it found one. Free molecules and solids were relaxed in rev-vdW-DF2 too, in cells and meshes of their own, and each method has one cutoff for them and the slab. Atoms count as bonded within 1.22 times the sum of their covalent radii plus 0.1 Å, and hollows of different stacking aren't told apart. Wavenumbers are with the slab held still, so by the reduced mass the stretch of a bond to one of its atoms is too low, by up to about half where that atom is much the lighter.", "search": "The learned potential PET-MAD relaxed 112 starts, which were made by docking it at random sites. It then tried 96 changes to the lowest. Another learned potential relaxed 144 more starts. DFT relaxed 5 of the proposed structures.", "known_errors": ["Against 9 binding energies of H, O and small molecules on Ru, Rh and Ir, derived from measurements, the mean absolute error was 0.33 eV (29% of the mean size) in rev-vdW-DF2, 0.49 (43%) in r²SCAN+rVV10, 0.33 (29%) in optB88-vdW and 0.29 (25%) in RPBE. In rev-vdW-DF2, all of them were too strong. RPBE's error is mostly that of NH₃ and two alkanes, which it binds too weakly or not at all. In rev-vdW-DF2, 7 differences between them of over 0.2 eV (0.61 on average) were 25% off, and 100% had the right sign. So rev-vdW-DF2 missed our pass mark (0.2 eV and 25%, with differences under 50% off and 85% right in sign). Trends between faces are barely tested. No measured case had a halogen, a precursor or a large ligand, or was on Mo or a compound.", "In all 26 whole reactions that were checked against tabulated enthalpies (of metal halides, carbonyls and RuO₄), all four methods put the way from the gaseous precursor to the film too far uphill, by a mean 1.6 to 1.9 eV a molecule (47% to 57% of the mean size). Their spread doesn't show this error, and how it's shared among the steps is unknown.", "A random 75 early fragments were searched again, about three times as hard and from another seed. In rev-vdW-DF2 that found a state over 0.1 eV lower (3% of a mean formation energy) in 6 of them, by at most 0.8 eV. The larger ones among them had had about 50 to 65 starts on PET-MAD, where later ones have 112."], "first_starts_that_became_something_else_on_PET-MAD": {"Nb(CH2)(CH3)2Cl* + Cl*": 21, "Nb(CH2)(CH3)Cl2* + CH3*": 21, "Nb(CH2)(CH3)Cl* + CH3* + Cl*": 4, "Nb(CH3)2Cl2* + CH2*": 2, "others": 10}, "formation_energy_eV": {"reaction": "Nb(solid) + 3 CH4(g) + 2 HCl(g) → Nb(CH2)(CH3)2Cl2* + 3 H2(g)", "rev-vdW-DF2": -0.79, "r²SCAN+rVV10": -0.94, "optB88-vdW": -0.86, "RPBE": 1.1, "range": "2.04 eV, 221% of their mean size (0.15 eV without RPBE)", "signs": "differ, but only by RPBE's"}, "in_rev-vdW-DF2": {"bonded": "Nb to 2 Nb and 4 Si; C to 1 Nb and 1 Si; H to 1 Nb; C to 1 Si; Cl to 1 Nb; Cl to 1 Si", "bonds_to_the_slab_Å": {"Nb1–Si(s)": [2.67, 2.83, 2.86, 2.99], "Nb1–Nb(s)": [3.18, 3.49], "C2–Si(s)": [1.94], "C2–Nb(s)": [2.46], "H3–Nb(s)": [2.02], "C5–Si(s)": [1.93], "Cl13–Nb(s)": [2.55], "Cl14–Si(s)": [2.26]}, "own_bonds_Å": {"Nb1–C2": 2.14, "C2–H3": 1.17, "Nb1–C9": 2.27, "Nb1–Cl13": 2.54, "Nb1–Cl14": 2.66}, "bader_charge_e": -1.76, "bader_charges_e": {"Nb1": 1.53, "C2": -1.06, "C5": -0.7, "C9": -0.34, "Cl13": -0.59, "Cl14": -0.68}, "work_function_eV": {"clean": 4.98, "with_it": 4.8}, "d_band_centre_of_the_bonded_atoms_when_clean_eV": 0.64, "largest_move_of_a_slab_atom_Å": 0.35, "poses_and_their_eV_above_it_on_the_structures_mesh": [["Nb to 2 Nb and 4 Si; C to 1 Nb and 1 Si; H to 1 Nb; C to 1 Si; Cl to 1 Nb; Cl to 1 Si", 0.0], ["Nb to 2 Nb and 3 Si; C to 1 Nb and 1 Si; H to 1 Nb; C to 1 Si; Cl to 1 Nb (×2)", 0.21], ["Nb to 3 Nb and 3 Si; C to 1 Nb and 1 Si; C to 1 Si; Cl to 1 Nb (×2)", 0.27], ["Nb to 2 Nb and 2 Si; C to 1 Si (×2); Cl to 1 Nb (×2)", 0.48]], "structure_Å": "Nb1 0.00 0.00 1.33; C2 -2.14 0.09 1.41; H3 -2.81 -0.86 1.30; H4 -2.62 0.59 2.26; C5 2.81 0.24 1.97; H6 3.06 1.14 2.55; H7 2.01 -0.28 2.54; H8 3.66 -0.46 1.95; C9 -0.24 0.13 3.58; H10 -0.89 0.99 3.81; H11 0.71 0.30 4.10; H12 -0.71 -0.78 3.99; Cl13 0.49 2.42 1.90; Cl14 -0.19 -2.53 2.12; Si(s) -0.24 -0.09 -1.53; Nb(s) -2.62 -1.08 -0.70; Nb(s) 0.56 2.43 -0.65; Si(s) 1.58 -1.61 -0.63; Si(s) 2.47 0.68 0.12; Si(s) -1.86 1.35 -0.04; Si(s) -0.93 -2.91 0.02"}, "doubts": ["Some of these results are doubtful; see the notes after them."], "notes_on_the_results": {"doubts": ["It is 0.21 eV higher in rev-vdW-DF2 in the lowest pose found with no bond past the usual limit.", "In DFT 1 of its 5 starts didn't stay whole, and the lowest of those became Nb(CH3)2Cl2* + CH2*, so this minimum may be a high and short-lived one, whose energy is no guide to how strongly the face binds it."]}, "run_times": ["a search for a fragment's poses with the learned potential PET-MAD (101 atoms): 1,229 s on 16 vCPUs (Intel Xeon).", "relaxations with a learned potential, and not DFT (101 atoms): 31 s on one shared H100.", "rev-vdW-DF2 relaxation of a slab, 6 runs (87 to 101 atoms): 33 to 291 s each on 16 vCPUs (AMD EPYC, Intel Xeon).", "rev-vdW-DF2 single point on a slab, with a search for lower electronic states, 3 runs (87 to 101 atoms): 16 to 555 s each on 16 vCPUs (AMD EPYC, Intel Xeon).", "r²SCAN+rVV10 single point on a slab, with a search for lower electronic states, 2 runs (87 to 101 atoms): 89 to 177 s each on 16 vCPUs (AMD EPYC).", "optB88-vdW single point on a slab, with a search for lower electronic states, 2 runs (87 to 101 atoms): 48 to 78 s each on 16 vCPUs (AMD EPYC).", "RPBE single point on a slab, with a search for lower electronic states, 2 runs (87 to 101 atoms): 24 to 39 s each on 16 vCPUs (AMD EPYC).", "rev-vdW-DF2 force constants of an adsorbate by finite differences in the DFT code, 3 runs (101 atoms): 383 to 1,027 s each on 16 vCPUs (AMD EPYC)."]}